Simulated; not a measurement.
{"formula": "MnGa", "space_group": "I4/mmm", "property": "magnetocrystalline anisotropy and orbital moments", "method": {"name": "r²SCAN with spin–orbit coupling, in the projected form, by second variation, summed by tetrahedra", "program": "dft", "known_error": "On 20 ferromagnetic metals in our tests, given their measured structures and orders, it had the measured easy direction for 16 and the anisotropy constant within a factor of two for 10, but another order can reverse its sign. r²SCAN has no unique form for spins that can tilt. On 60 random magnets with small cells, in the DFT code but with smearing, older PAW data and coarser k-meshes, the spin–orbit part in its multicollinear form, which we trust less, differed from the projected form's by a median of 21%, and had the other sign for 6. In the projected form, second variation came within 10% of self-consistent runs for 56 of the 58 of those that had both."}, "notes": ["These values belong to the calculated collinear order, which may well not be the real one, and another order would have others.", "In the calculated order, spins are opposed in all of the Mn–Mn pairs at 2.67 Å and in none at 2.84 Å. The real crystal's pattern can be another.", "The anisotropy is for 0 K, and includes the dipolar energy. We haven't tested the orbital moments against measurements.", "The remaining notes are on the crystal's structure and ground state.", "r²SCAN can give a metal moments that are too large, or that the real one lacks, and can choose the wrong order.", "r²SCAN's large moments on Mn made several metals' volumes over 5% too large in our tests."], "caution": "The crystal's structure or ground state is in some doubt; see the notes after the results.", "structure": {"cell": {"a": 2.841, "c": 15.675}, "sites": [["Mn", "4e", 0, 0, 0.1938], ["Ga", "4e", 0, 0, 0.4206]], "relaxed_in": "r²SCAN", "starting_structure": "a calculated one from the Alexandria database"}, "values": {"anisotropy_constant_MJ_per_m3": -1.03, "anisotropy_energy_meV_per_magnetic_atom": -0.2, "easy_plane_at_right_angles_to": "c", "direction_is_clear_of_the_k_point_error": true, "orbital_moments_μB": {"spins along c": {"Mn": 0.007}, "spins along a": {"Mn": 0.008}}}, "measured": ["Measured on MnGa (L1_0, P4/mmm): magnetic anisotropy constant 2.17 MJ/m³ (perpendicular anisotropy, highest reported value)."], "ground_state": {"method": "r²SCAN", "program": "dft", "energy_above_hull_meV_per_atom": 119, "magnetic_order": "antiferromagnetic"}, "notes_on_the_results": {"notes": ["Spin–orbit coupling is added to the collinear state by second variation. In r²SCAN the spin moments within atomic spheres are Mn ±3.67, Ga ±0.06 μB.", "The spins lie in the plane at right angles to c. Along c they cost 0.204 meV per magnetic atom more, so K = −1.03 MJ/m³, to within about 0.05 from the k-points and how they are summed.", "In meV per magnetic atom, the energy along a less that along c is made of −0.040 from spin–orbit coupling in second variation with smearing, −0.003 from removing the smearing and −0.161 from the dipolar fields between the atoms (without a sample's shape). Half the change in each element's spin–orbit energy is Mn −0.035, Ga −0.004. That splits what two elements cause together equally between them, and would add up to the first part if second order were exact.", "Orbital moments are means over a site's atoms, projected on orthogonalised (Löwdin) atomic orbitals, in second variation, and positive where parallel to the atom's spin.", "The dipolar part is summed over the spin density of the run without spin–orbit coupling. It leaves out each atom's field on itself, taking an atom to be all the points that lie nearest to it. With touching spheres as the atoms, it would be −0.160 meV per magnetic atom, in place of −0.161.", "In its projected form, r²SCAN sees the spin density only along the direction that is being tested, so a tilt of the spins away from that direction has no exchange field.", "The finest k-mesh has 18,225 points. The directions' energies are summed on it by tetrahedra, which have no smearing but converge more slowly with the k-mesh. The density, the spin and orbital moments and the elements' shares have a Gaussian smearing of 0.1 eV. The PAW data and the cutoff, of 528 eV, are the defaults of the DFT code.", "The remaining notes are on the crystal's structure and ground state.", "The crystal lies 119 meV per atom above another structure of this formula, one from the Materials Project in space group P4/mmm."]}, "run_times": {"this_property": ["r²SCAN single point (4 atoms, 675 k-points, spin-polarised): 19 s on 4 vCPUs (Intel Xeon).", "NumPy and SciPy, dipolar sum over the spin density: 2 s on 4 vCPUs (Intel Xeon).", "r²SCAN single point with force-theorem magnetic anisotropy, continued from the converged state, 2 runs (4 atoms, 675 k-points, spin-polarised): 79 s (5,400-point k-mesh for the non-self-consistent bands) and 4.4 min (18,225-point k-mesh for the non-self-consistent bands) on 4 vCPUs (Intel Xeon).", "Together these used 24 vCPU-minutes."]}}